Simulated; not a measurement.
{"formula": "YNi4P2", "space_group": "P4_2/mnm", "property": "relaxed structure and formation energy", "method": {"name": "r²SCAN", "program": "dft", "known_error": "On compounds other than oxides and halides in our tests, it missed measured formation enthalpies by 0.06 eV per atom and volumes by 1.6% on average. Its competing phases and elements may have used one too. Put on one zero, their energies agreed within 0.13 meV per atom in nine of ten, but about one magnetic run in fifty ended in another state."}, "notes": ["A learned potential took the relaxation's first steps, and DFT finished it. No distortion of lower symmetry was looked for, except any that an order of spins or orbitals brings, so the crystal may be unstable against one.", "The hull is built from a list of measured and predicted phases of these elements, in the same method. Most of those were relaxed by a learned potential and then loosely by DFT, which in a few left the potential's cell as it was.", "In our tests the cohesive energies of 22 transition metals missed by 0.4 eV per atom on average, and a compound carries its elements' errors in proportion.", "The states at the Fermi level are averaged over about 0.1 eV.", "The formation energy is relative to hcp Y (ferromagnetic in r²SCAN, unlike the real metal; the moments lower that metal by about 40 meV per Y atom), ferromagnetic fcc Ni and black P (measured enthalpies usually start from red P or else from white P, which lies higher).", "Our list of phases has no other structure of this formula, so none was compared."], "values": {"formation_energy_eV_per_atom": -0.86, "energy_above_hull_meV_per_atom": 9, "cohesive_energy_eV_per_atom": 5.07, "band_gap_eV": 0.0, "states_at_fermi_level_per_eV_per_atom": 0.72, "unenhanced_sommerfeld_coefficient_mJ_per_K2_per_mol_of_atoms": 1.7, "density_g_per_cm3": 7.19, "volume_Å3_per_atom": 12.73, "magnetic_order": "none", "dimensions_of_bonding": 3, "is_polar": false, "nearest_neighbours_Å": {"Ni–P": 2.29, "Y–P": 2.79}, "neighbours": {"Y": "6 P (2 at 2.79 and 4 at 2.84 Å), 12 Ni (8 at 3.03 and 4 at 3.16 Å) and 2 Y at 3.57 Å [YP₆ octahedron, angles 78 to 102°]", "Ni": "3 P (2 at 2.29 and 1 at 2.30 Å), 6 Ni (1 at 2.53, 4 at 2.56 and 1 at 2.60 Å) and 3 Y (2 at 3.03 and 1 at 3.16 Å)", "P": "6 Ni (4 at 2.29 and 2 at 2.30 Å) and 3 Y (1 at 2.79 and 2 at 2.84 Å)"}, "lowest_mixture_of_other_formulas": [{"formula": "Y2Ni7P4", "space_group": "Pmn2_1", "share_of_atoms": 0.929, "formation_energy_eV_per_atom": -0.935, "structure_is_by_analogy": true}, {"formula": "Ni", "share_of_atoms": 0.071}], "energy_above_that_mixture_meV_per_atom": 9}, "structure": {"cell": {"a": 7.067, "c": 3.568}, "sites": [["Y", "2a", 0, 0, 0], ["Ni", "8i", 0.1633, 0.584, 0], ["P", "4f", 0.2791, 0.2791, 0]], "relaxed_in": "r²SCAN", "before_relaxation": {"source": "a calculated one from the Materials Project", "space_group": "P4_2/mnm", "cell": {"a": 7.066, "c": 3.564}, "sites": [["Y", "2a", 0, 0, 0], ["Ni", "8i", 0.1626, 0.5846, 0], ["P", "4f", 0.2795, 0.2795, 0]]}}, "measured": ["Measurements find no magnetic order (a weak Pauli paramagnet; quoted by Krellner et al., arXiv:1108.4274, 2011)."], "notes_on_the_results": {"notes": ["Through its 6 P, Y shares edges with 2 Y and 12 Ni, and corners with 8 Y (Y–P–Y 141°) and 12 Ni. Through its 3 P, Ni shares edges with 3 Y and 1 Ni, and corners with 3 Y and 13 Ni (Ni–P–Ni 68 to 145°).", "The relaxed crystal is itself among the listed phases, one from the Materials Project, and the Materials Project or the COD lists a sample in its space group.", "No lower state came from starting with parallel or opposed spins."]}, "run_times": {"relaxation_and_ground_state": ["r²SCAN single point, 12 runs (14 atoms): from 9 s (192 k-points, light settings) to 36 s (180 k-points, spin-polarised, light settings) on 4 vCPUs (AMD EPYC), summing to 3.7 min.", "r²SCAN single point (28 atoms, 96 k-points, spin-polarised, light settings): 23 s on 16 vCPUs (AMD EPYC).", "r²SCAN relaxation (14 atoms, 216 k-points, 5 steps): 8 s on 16 vCPUs (AMD EPYC).", "r²SCAN single point with band energies (14 atoms, 252 k-points, bands at 138 k-points): 9 s on 16 vCPUs (AMD EPYC).", "Together these used 26 vCPU-minutes."]}}